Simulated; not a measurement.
{"formula": "MgZnAl6", "space_group": "Amm2", "property": "optical response and colour of a metal", "method": {"name": "r²SCAN", "program": "dft", "known_error": "In our tests on 21 metals, its reflectance near 633 nm missed the measured one by 4 percentage points in the median, but by 19 to 28 in copper, TiN and AuAl₂, and in an earlier test by 38 in VN."}, "notes": ["The spectrum is that of independent particles, without local fields or spin–orbit coupling. The free electrons' damping isn't calculated, but taken as 0.1 eV. The transitions between bands are smeared by 0.1 eV, and their lifetimes, which would smooth peaks and dips, are left out.", "A reflectance is a flat surface's at normal incidence, and the colour is that of its mirror reflection in daylight. They and ε are means over polarisations. The film is free-standing and has that mean ε, and the sunlight is AM1.5G. The sphere is far smaller than the wavelength, and a value for a range is a mean over photon energy. The dip is the lowest clear local minimum from 390 to 750 nm, and its place is only rough.", "The lowest plasmon is taken as the first energy at which ε₁ rises through zero with an ε₂ under 2, or under 5 if that zero is sharp. The strongest peak of energy loss can lie far higher. Over 8 eV ε₁ often grazes zero, so the plasmon can be many eV wide, and another zero could have counted. Its energy hasn't been tested against measurement."], "structure": {"cell": {"a": 3.996, "b": 8.161, "c": 8.08}, "sites": [["Mg", "2a", 0, 0, 0], ["Zn", "2b", 0.5, 0, 0.2478], ["Al", "2a", 0, 0, 0.49], ["Al", "2b", 0.5, 0, 0.7402], ["Al", "4d", 0, 0.2476, 0.745], ["Al", "4e", 0.5, 0.2441, 0.4936]], "relaxed_in": "r²SCAN", "starting_structure": "a calculated one from the Alexandria database"}, "values": {"unscreened_plasma_energy_of_free_electrons_eV": 10.03, "least_unscreened_plasma_energy_over_polarisations_eV": 9.74, "polarisation_of_plasmon_and_onset": "none, as they are those of the mean ε", "lowest_plasmon_eV": 15.14, "interband_onset_eV": null, "reflectance_percent": {"450 nm": 88, "550 nm": 86, "633 nm": 83, "650 nm": 83}, "permittivity_at_633_nm": {"ε1": -40, "ε2": 34}, "dip_in_reflectance": {"wavelength_nm": 700, "reflectance_percent": 81}, "interband_ε2": {"0.5 eV": 155, "0.75 eV": 82, "1 eV": 52, "1.25 eV": 28, "1.5 eV": 24, "2 eV": 31, "3 eV": 7.8, "5 eV": 1.3}, "plasmonic_quality_−ε1/ε2_at_633_nm": 1.2, "colour_CIELAB": {"L*": 94, "a*": -1, "b*": -2, "C*": 2}, "sunlight_absorbed_by_an_opaque_piece_percent": 12, "daylight_through_a_10_nm_film_percent": 8, "width_of_hyperbolic_range_eV": 0.0, "absorption_of_a_small_sphere_in_water_um2_per_um3": {"400 to 700 nm": 3.7, "700 to 1350 nm": 1.1}, "mean_interband_ε2_from_800_to_2500_nm": 60}, "ground_state": {"method": "r²SCAN", "program": "dft", "energy_above_hull_meV_per_atom": 57, "magnetic_order": "none"}, "notes_on_the_results": {"notes": ["The free electrons' plasma energy is 10.03 eV (10.4 along a, 9.7 along b and 10.0 along c). With the transitions between bands, the lowest plasmon lies at 15.14 eV, where the mean ε₁ rises through zero and ε₂, with the free electrons' part, is 0.13.", "Up to 8 eV, the mean ε₂ of the transitions between bands has a local peak of 35 at 1.8 eV. It is already over 1 at 0.3 eV, the lowest energy that is looked at, so no onset is given. A clear window, in which it stays under 1 just above the plasmon, is looked for only where the plasmon lies under 5 eV.", "At 633 nm, depending on the polarisation, it reflects 79% along a, 85% along b and 85% along c, a contrast of 6 points.", "The absorption of a small sphere of it in water has no strong, clear peak between 0.5 and 5 eV, but rises to 30 μm² per μm³ by 5 eV. The sphere's plasmon needs ε₁ near −3.5 and a small ε₂."]}, "run_times": {"this_property": ["r²SCAN single point with independent-particle optics (8 atoms, 448 k-points, 112-point k-mesh for the optics, 63 bands, k·p interpolation between the k-points): 62 s on 4 vCPUs (AMD EPYC)."]}}